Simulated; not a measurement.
{"formula": "AlCrV2O6", "space_group": "R3", "property": "magnetic ground state among collinear orders", "method": {"name": "r²SCAN+U (U = 1 eV on Cr and 1 eV on V)", "program": "dft", "known_error": "On oxides and halides with a U in our tests, it told rightly whether a magnet has a net moment or is an antiferromagnet in 158 of 184, missed measured ordered moments by 0.3 μB on average, and gave an order to 10 of 11 that really have none. Its competing phases and elements may have used one too. Put on one zero, their energies agreed within 0.13 meV per atom in nine of ten, but about one magnetic run in fifty ended in another state."}, "notes": ["The moments are spins alone, and a site's is that within a sphere whose radius is about 0.4 of its atom's shortest bond.", "A label such as V1 counts that element's sites, in the structure's order.", "In our tests on oxides, the gap in r²SCAN with a U missed measured ones by 0.5 eV on average, and was about as often too wide as too narrow."], "caution": "Some of these results are doubtful; see the notes after them.", "structure": {"cell": {"a": 4.967, "c": 13.514}, "sites": [["Al", "3a", 0, 0, 0], ["Cr", "3a", 0, 0, 0.4971], ["V", "3a", 0, 0, 0.2954], ["V", "3a", 0, 0, 0.7969], ["O", "9b", 0.0333, 0.6871, 0.0651], ["O", "9b", 0.0413, 0.3627, 0.5688]], "relaxed_in": "r²SCAN+U (U = 1 eV on Cr and 1 eV on V)", "starting_structure": "a calculated one from the Alexandria database"}, "values": {"magnetic_order": "ferrimagnetic", "kind_of_order_is_decided_in_this_method": true, "net_moment_μB_per_formula_unit": 1.0, "magnetisation_T": 0.12, "site_moments_μB": {"Cr": -2.35, "V1": 1.51, "V2": 1.54}, "list_of_orders": [{"order": "the ground state's order (spins opposed in all of the Cr–V1 pairs at 2.73 Å, all of the Cr–V2 pairs at 2.92 Å and all of the Cr–V1 pairs at 3.37 Å)", "energy_meV_per_magnetic_atom": -26}, {"order": "spins opposed in all of the Cr–V1 pairs at 2.73 Å, all of the Cr–V2 pairs at 2.92 Å and none of the Cr–V1 pairs at 3.37 Å", "energy_meV_per_magnetic_atom": -23}, {"order": "spins opposed in none of the Cr–V1 pairs at 2.73 Å, all of the Cr–V2 pairs at 2.92 Å and all of the Cr–V1 pairs at 3.37 Å", "energy_meV_per_magnetic_atom": -20}, {"order": "parallel spins", "energy_meV_per_magnetic_atom": 0}]}, "ground_state": {"method": "r²SCAN+U", "program": "dft", "energy_above_hull_meV_per_atom": 27}, "notes_on_the_results": {"notes": ["By their coarse meshes of k-points, the list's energies can be several meV off.", "Spins are opposed in all of the Cr–V1 pairs at 2.73 Å and in all of the Cr–V2 pairs at 2.90 Å.", "This is the lowest state found from 17 collinear starts. The list's distances and energies, per Cr or V atom, are from rougher runs with fewer k-points, on the structure relaxed from parallel spins. With the two compared states relaxed and with the full k-points, this state lies 28 meV per Cr or V atom below parallel spins. The list leaves out further states, from −16.8 up.", "The electrons with a U may settle in several states, and this is the lowest that a search found in this cell."]}}